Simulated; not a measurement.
{"formula": "YbOsB4", "space_group": "Pbam", "property": "Bader charges", "method": {"name": "r²SCAN, with Bader's analysis of the density", "program": "our DFT code", "known_error": "In our tests on over 100 crystals, our DFT code's and VASP's mean charges of an element differed by 0.01 e in the median, and by about 0.3 e at most, in perchlorates, where our DFT code's match a calculation with all the electrons."}, "notes": ["Sites are numbered by element in the order of the structure's list, and are given only where an element's atoms differ by 0.05 e or more.", "A Bader charge is not an oxidation state: in a salt it's usually smaller, and in an alloy it also counts how the atoms share the space.", "Our own script averages the atoms' charges, and gives any maximum of the density on a bond between two like atoms of a non-metal or metalloid to those atoms.", "Electrons between the atoms, as in an electride, count as an atom's unless the density has a maximum there.", "The values leave out spin–orbit coupling.", "The remaining notes are on the crystal's structure and ground state.", "r²SCAN binds trivalent Yb too weakly, by about 0.6 eV for each Yb atom beyond its usual error, and divalent YbCl₂ by 0.4, in our tests against measurement. It also puts Yb's filled 4f levels too high, which narrows the gap of a compound of divalent Yb or closes it."], "caution": "The crystal's structure or ground state is in some doubt; see the notes after the results.", "values": {"mean_charges_e": {"Yb": 1.55, "Os": -0.01, "B": -0.39}, "charges_of_unlike_sites_e": {"B1": -0.38, "B2": -0.43, "B3": -0.35, "B4": -0.39}, "mean_basin_volumes_Å3": {"Yb": 12.4, "Os": 15.0, "B": 8.1}}, "structure": {"cell": {"a": 5.938, "b": 11.479, "c": 3.51}, "sites": [["Yb", "4g", 0.1294, 0.1496, 0], ["Os", "4g", 0.1388, 0.4094, 0], ["B", "4h", 0.0251, 0.6923, 0.5], ["B", "4h", 0.1138, 0.5476, 0.5], ["B", "4h", 0.1352, 0.9699, 0.5], ["B", "4h", 0.2113, 0.8141, 0.5]], "relaxed_in": "r²SCAN", "starting_structure": "a calculated one from the Materials Project"}, "ground_state": {"method": "r²SCAN", "program": "our DFT code", "energy_above_hull_meV_per_atom": 0, "magnetic_order": "antiferromagnetic", "kind_of_order_is_decided_in_this_method": false}, "notes_on_the_results": {"notes": ["The remaining notes are on the crystal's structure and ground state.", "The magnetic order is undecided, since the lowest states are too close to rank with confidence. DFT often gives a metal weak moments that the real one lacks, so this one's may not be real.", "Spin–orbit coupling takes the ground state's density of states at the Fermi level from 0.38 to 0.58 per eV per atom. So large a change may come from a sharp peak, and is then unreliable."]}, "run_times": {"this_property": ["Our DFT code, r²SCAN single point with Bader charges (48 atoms, 180 k-points, spin-polarised): 3.7 min on 16 vCPUs (AMD EPYC)."]}}